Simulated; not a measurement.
{"formula": "LaNbGe", "space_group": "I4/mmm", "property": "magnetic ground state among collinear orders", "method": {"name": "r²SCAN", "program": "dft", "known_error": "On metals with no moment on V to Ni or in an f shell in our tests, it told rightly whether a magnet has a net moment or is an antiferromagnet in 4 of 7, gave moments to 7 of 18 that have no magnetic order, and made weak magnets' moments several times too large. Its competing phases and elements may have used any of our builds. Put on one zero, their energies agreed within 0.13 meV per atom in nine of ten, but about one magnetic run in fifty ended in another state."}, "notes": ["The moments are spins alone, and a site's is that within a sphere whose radius is about 0.4 of its atom's shortest bond.", "r²SCAN can give a metal moments that are too large, or that the real one lacks, and can choose the wrong order."], "caution": "Some of these results are doubtful; see the notes after them.", "values": {"magnetic_order": "antiferromagnetic", "kind_of_order_is_decided_in_this_method": true, "net_moment_μB_per_formula_unit": 0.0, "site_moments_μB": {"La": [0.09, -0.09]}, "list_of_orders": [{"order": "the ground state's order (spins opposed in half of the La–La pairs at 3.85 Å and all at 5.99 Å)", "energy_meV_per_magnetic_atom": -12.6}, {"order": "spins opposed in half of the La–La pairs at 3.85 Å and none at 5.99 Å", "energy_meV_per_magnetic_atom": -10.2}, {"order": "spins opposed in none of the La–La pairs at 3.85 Å and all at 5.99 Å (0.2 μB on La)", "energy_meV_per_magnetic_atom": -10.1}, {"order": "parallel spins", "energy_meV_per_magnetic_atom": 0}]}, "structure": {"cell": {"a": 4.08, "c": 17.092}, "sites": [["La", "4e", 0, 0, 0.1751], ["Nb", "4c", 0, 0.5, 0], ["Ge", "4e", 0, 0, 0.3888]], "relaxed_in": "r²SCAN", "starting_structure": "a calculated one from the Alexandria database"}, "ground_state": {"method": "r²SCAN", "program": "dft", "energy_above_hull_meV_per_atom": 74}, "notes_on_the_results": {"notes": ["By their coarse meshes of k-points, the list's energies can be several meV off.", "Spins are opposed in half of the La–La pairs at 3.86 Å and in half at 4.08 Å. The spins form (101) layers 1.4 to 2.6 Å apart, two up and two down.", "This is the lowest state found from nine collinear starts. The list's distances and energies, per La, are from rougher runs with fewer k-points, on the structure relaxed from parallel spins. With the two compared states relaxed and with the full k-points, this state lies 14.3 meV per La below parallel spins. The list leaves out the state without moments, which lies at +26.", "In its magnetic order, a distortion strains the crystal by up to 0.5%, which is averaged out in the structure that is given."]}}